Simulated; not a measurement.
{"formula": "Ba3In2Al", "space_group": "P2_1/c", "property": "relaxed structure and formation energy", "method": {"name": "r²SCAN", "program": "dft", "known_error": "On alloys and other crystals with few anions or none in our tests, it missed measured formation enthalpies by 0.05 eV per atom and volumes by 1.5% on average. Its competing phases and elements may have used any of our builds. Put on one zero, their energies agreed within 0.13 meV per atom in nine of ten, but about one magnetic run in fifty ended in another state."}, "notes": ["DFT took every step of the relaxation. No distortion of lower symmetry was looked for, except any that an order of spins or orbitals brings, so the crystal may be unstable against one.", "The hull is built from a list of measured and predicted phases of these elements, in the same method. Most of those were relaxed by a learned potential and then loosely by DFT, which in a few left the potential's cell as it was.", "The states at the Fermi level are averaged over about 0.1 eV.", "A label such as Ba1 counts that element's sites, in the structure's order.", "The formation energy is relative to bcc Ba, tetragonal In and fcc Al.", "Our list of phases has no other structure of this formula, so none was compared."], "caution": "Some of these results are doubtful; see the notes after them.", "structure": {"cell": {"a": 8.451, "b": 11.029, "c": 10.223, "beta": 98.45}, "sites": [["Ba", "4e", 0.148, 0.1311, 0.4733], ["Ba", "4e", 0.2488, 0.6898, 0.7575], ["Ba", "4e", 0.3251, 0.0594, 0.8598], ["In", "4e", 0.0421, 0.0805, 0.1182], ["In", "4e", 0.4438, 0.6064, 0.0726], ["Al", "4e", 0.3609, 0.1522, 0.1908]], "relaxed_in": "r²SCAN", "before_relaxation": {"source": "a calculated one from the Alexandria database", "space_group": "P2_1/c", "cell": {"a": 8.437, "b": 11.275, "c": 9.734, "beta": 92.81}, "sites": [["Ba", "4e", 0.1469, 0.1235, 0.4669], ["Ba", "4e", 0.2191, 0.6803, 0.7263], ["Ba", "4e", 0.3234, 0.0394, 0.8397], ["In", "4e", 0.0465, 0.0978, 0.1148], ["In", "4e", 0.446, 0.6343, 0.0356], ["Al", "4e", 0.377, 0.1811, 0.1771]]}}, "values": {"formation_energy_eV_per_atom": -0.383, "energy_above_hull_meV_per_atom": 100, "cohesive_energy_eV_per_atom": 2.8, "band_gap_eV": 0.0, "states_at_fermi_level_per_eV_per_atom": 0.6, "unenhanced_sommerfeld_coefficient_mJ_per_K2_per_mol_of_atoms": 1.41, "density_g_per_cm3": 4.71, "volume_Å3_per_atom": 39.27, "magnetic_order": "none", "dimensions_of_bonding": 3, "is_polar": false, "nearest_neighbours_Å": {"In–Al": 2.77, "Ba–In": 3.5}, "neighbours": {"Ba1": "4 In at 3.56 to 3.67 Å, 2 Al at 3.57 and 3.63 Å and 5 Ba at 3.91 to 4.32 Å", "Ba2": "6 In (4 at 3.50 to 3.87 and 2 at 4.37 to 4.41 Å), 2 Al at 3.70 and 3.97 Å and 4 Ba at 4.21 to 4.32 Å", "Ba3": "4 In at 3.50 to 4.18 Å, 3 Al (1 at 3.51, 1 at 3.63 and 1 at 3.65 Å) and 5 Ba at 3.97 to 4.23 Å", "In1": "1 Al at 2.80 Å, 1 In at 3.00 Å (Al–In–In 119°) and 7 Ba (6 at 3.50 to 3.87 and 1 at 4.41 Å)", "In2": "1 Al at 2.77 Å, 1 In at 3.01 Å (Al–In–In 113°) and 6 Ba (5 at 3.50 to 3.72 and 1 at 4.18 Å)", "Al": "2 In at 2.77 and 2.80 Å (127° apart) and 7 Ba at 3.51 to 3.97 Å"}, "lowest_mixture_of_other_formulas": [{"formula": "BaIn", "space_group": "Cmcm", "share_of_atoms": 0.557, "formation_energy_eV_per_atom": -0.579, "structure_is_from": "the Materials Project"}, {"formula": "Ba5InAl5", "space_group": "P-6m2", "share_of_atoms": 0.367, "formation_energy_eV_per_atom": -0.355, "structure_is_from": "OQMD"}, {"formula": "Ba28In11", "space_group": "Imm2", "share_of_atoms": 0.076, "formation_energy_eV_per_atom": -0.395, "structure_is_by_analogy": true}], "energy_above_that_mixture_meV_per_atom": 100, "lower_form_from_a_second_start": {"space_group": "P2_1/c", "cell": {"a": 10.361, "b": 10.675, "c": 8.775, "beta": 83.41}, "sites": [["Ba", "4e", 0.1034, 0.1901, 0.4834], ["Ba", "4e", 0.3008, 0.6361, 0.7667], ["Ba", "4e", 0.3296, 0.0213, 0.8338], ["In", "4e", 0.0171, 0.0029, 0.1581], ["In", "4e", 0.5261, 0.6491, 0.0436], ["Al", "4e", 0.3882, 0.1722, 0.1699]]}}, "notes_on_the_results": {"notes": ["The crystal's relaxation moved far from the starting structure.", "Started from a learned potential's guess instead, DFT relaxes the crystal into another form, with space group P2_1/c and 40.17 Å³ per atom, which is 16 meV per atom lower, and which the energy above the hull doesn't count. That form is ferromagnetic, with moments of up to 0.03 μB within atomic spheres.", "Neighbours in that form: Ba1 has 5 In at 3.68 to 3.85 Å, 2 Al at 3.80 and 3.83 Å and 7 Ba at 4.00 to 4.58 Å. Ba2 has 2 Al at 3.49 and 3.91 Å, 4 In at 3.52 to 3.99 Å and 5 Ba at 4.02 to 4.54 Å. Ba3 has 3 Al (1 at 3.47, 1 at 3.58 and 1 at 3.60 Å), 5 In at 3.57 to 4.06 Å and 5 Ba at 4.00 to 4.46 Å. In1 has 1 In at 2.84 Å and 7 Ba at 3.52 to 4.06 Å. In2 has 2 Al at 2.75 and 2.77 Å (116° apart), 1 In at 3.33 Å and 7 Ba at 3.56 to 4.02 Å. Al has 2 In at 2.75 and 2.77 Å (125° apart) and 7 Ba at 3.47 to 3.91 Å.", "The other values and the later notes are of the crystal, and not of that form.", "No moments survive from a start with parallel spins."]}, "run_times": {"relaxation_and_ground_state": ["The learned potential PET-MAD, first guess at the structure, which DFT may not use (24 atoms): 17 s on 4 vCPUs (AMD EPYC).", "r²SCAN single point, 11 runs: from 20 s (24 atoms, 40 k-points, light settings) to 3.1 min (24 atoms, 40 k-points, spin-polarised, light settings) on 16 vCPUs (Intel Xeon), summing to 11 min.", "r²SCAN relaxation, 7 runs (24 atoms): from 19 s (16 k-points, 2 steps) to 9.2 min (54 k-points, spin-polarised, 17 steps) on 16 vCPUs (Intel Xeon), summing to 16 min.", "r²SCAN single point with band energies (24 atoms, 60 k-points, bands at 95 k-points): 96 s on 16 vCPUs (Intel Xeon).", "Together these used 7.8 vCPU-hours."]}}